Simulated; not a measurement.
{"formula": "BaAuF6", "space_group": "P-1", "property": "orbital make-up of the electronic states", "method": {"name": "r²SCAN, with Löwdin's projections of the states", "program": "our DFT code", "known_error": "In our tests on 61 crystals, our DFT code and VASP agreed within 0.05 eV on a centre and 1 point on a share nine times in ten, but another choice of orbitals often changes a share by 10 to 60% of itself, and typically moves a centre by 0.1 eV, or by 0.3 for an early metal's d and 0.7 for a metal's p."}, "notes": ["Our DFT code projects the states on free atoms' orbitals, made orthogonal by Löwdin's method, and our own script averages over energy, so counts and shares are approximate.", "A shell's centre is the mean energy of the middle 80% of its filled states, over all its element's atoms, and its marks are the means around their 10% and 90% points. Its count includes its share of the bonds, so a formally empty shell has one too.", "What a shell has below the lowest energy that is counted, as in the 2s bands of N, O and F, is left out, so its count can be short.", "Energies are from the valence-band top, and states are counted down to −12 eV, or −17 for Ba 5p. A shell may have gaps between its marks, so its centre is a mean and needn't be a level. Weight in a distant band can pull a mark far out, and the centre too.", "The shares of the highest filled and the lowest empty state are means over any states that are degenerate with them. Those within 0.3 eV can differ, since a flatter band nearby can outweigh that state.", "The rest of the states lies in shells that aren't named, such as most elements' outer s, or in no orbital, as between the atoms. Most metals' empty p shells aren't projected on, so their neighbours' counts and shares take in part of that weight.", "The empty d shell of Ba is projected on for the shares, and not for the counts.", "The d shell of Ba is wide enough to take in part of the neighbours' states, so its weight in the filled states can be too high.", "These states are calculated without spin–orbit coupling, which would split Au 5d and Ba 5p.", "The remaining notes are on the crystal's structure and ground state.", "r²SCAN can choose the wrong magnetic order, or give one to a crystal that really has none."], "caution": "The crystal's structure or ground state is in some doubt; see the notes after the results.", "structure": {"cell": {"a": 4.681, "b": 5.037, "c": 5.121, "alpha": 95.88, "beta": 98.38, "gamma": 98.03}, "sites": [["Ba", "1a", 0, 0, 0], ["Au", "1h", 0.5, 0.5, 0.5], ["F", "2i", 0.1543, 0.56, 0.2688], ["F", "2i", 0.269, 0.1654, 0.5564], ["F", "2i", 0.4367, 0.7462, 0.851]], "relaxed_in": "r²SCAN", "starting_structure": "a calculated one from the Alexandria database"}, "values": {"filled_shells": {"Ba 5p": {"electrons_per_atom": 6.0, "centre_eV": -10.05, "lower_mark_eV": -10.2, "upper_mark_eV": -9.0}, "Au 5d": {"electrons_per_atom": 8.3, "centre_eV": -4.79, "lower_mark_eV": -7.1, "upper_mark_eV": -1.3}, "F 2p": {"electrons_per_atom": 5.6, "centre_eV": -3.24, "lower_mark_eV": -6.0, "upper_mark_eV": -1.7}}, "shares_within_0.3_eV_of_the_valence_band_top_percent": {"F 2p": 57, "Au 5d": 39, "Ba 5d": 1, "the rest": 4}, "shares_within_0.3_eV_of_the_conduction_band_bottom_percent": {"F 2p": 51, "Au 5d": 44, "Ba 5d": 1, "the rest": 4}, "shares_of_the_highest_filled_state_percent": {"F 2p": 58, "Au 5d": 38, "Ba 5d": 1, "the rest": 3}, "shares_of_the_lowest_empty_state_percent": {"F 2p": 50, "Au 5d": 44, "Ba 5d": 2, "the rest": 3}}, "ground_state": {"method": "r²SCAN", "program": "our DFT code", "energy_above_hull_meV_per_atom": 22, "magnetic_order": "antiferromagnetic"}, "notes_on_the_results": {"notes": ["The highest energy at which Ba 5p holds most of the states is −9.80 eV, and the next band begins 2.20 eV above that.", "The remaining notes are on the crystal's structure and ground state.", "The crystal's relaxation began in space group R-3 with 8 atoms in the primitive cell, and didn't keep that symmetry.", "Without a U, the gap in r²SCAN of a compound with moments on an open d shell can be several times too narrow."]}, "run_times": {"this_property": ["Our DFT code, r²SCAN single point with density of states, 2 runs (16 atoms, 90 k-points, 792-point k-mesh for the density of states, spin-polarised): 66 s to 1.9 min each on 16 vCPUs.", "Of these, the runs added for the analysis of the shells (methods run: r²SCAN) used 18 vCPU-minutes.", "Of these, the runs added for the analysis of the band edges (methods run: r²SCAN) used 30 vCPU-minutes.", "A calculation may also rest on runs that weren't added for it."]}}